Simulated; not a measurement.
{"material": "amorphous Nb₀.₇Pr₀.₃O₁.₆N₀.₄ on GaN", "family": "amorphous insulators on GaN and silicon carbide", "design": {"channel": "GaN", "host": "Nb", "guest": "Pr", "share": 0.3, "nitrogen": 0.2}, "what": "one periodic stack of amorphous Nb₀.₇Pr₀.₃O₁.₆N₀.₄ and GaN(0001), with two interfaces", "formula": "Ga120Nb25Pr11H18N136O64", "method": "Quenched from the melt with the learned potential PET-MAD, and partly relaxed in r²SCAN (our DFT code) with the channel's inner planes held. The barriers use this stack's line-up, HSE06 edges for the channel, and dielectric-dependent PBE0 edges for the vibrating glass. The channel is two mirrored halves, whose backs are capped with hydrogen and face each other across a gap.", "check_against_measurements": {"summary": "Barriers for holes were compared with 18 photoemission values from three groups, mostly of simple oxides on GaN. A change of insulator within one group's values was 0.63 eV off, against 1.03 eV for predicting no change, but among the metal oxides alone it was hardly better than predicting no change. Barriers for electrons failed the same check (1.6 eV off, no better than no change), and oxynitrides, the interface's own dipole and the other properties are unchecked.", "properties": {"barrier for holes": {"bar": "missed, with an error in a change of 0.63 eV, where 0.5 was allowed and predicting no change gives 1.03", "least_change_taken_as_resolved": "0.65 eV"}}, "failed": {"barrier for electrons": "an error in a change of 1.63 eV, against a bar of 0.50 and 1.60 for predicting no change"}}, "known_limit": "Against 12 measured cases on GaN and SiC, ten of this method's conduction edges were within about 0.8 eV, as often high as low. MgO's was about 3 eV too low, and that of an oxide of Al and Ti 1.5 eV too high. So a change in the barrier for electrons between insulators was no better than predicting none. Where our DFT code holds a lanthanide's 4f shell in the core, it uses pslibrary's PAW files with an added f projector. That projector was set by agreement with VASP, so a repeat in VASP isn't wholly independent.", "caveats": ["The learned potential treated Pr as La. DFT has Pr with its 4f shell in the core, so the edges leave out any 4f levels.", "By our own rule, a cell is partly crystallised if its cations' strongest Bragg peak is over half a perfect crystal's. Glassy ones have 0.15 to 0.4 of it, and some lie between.", "The hybrid's gaps of these glasses can miss those of real films by about 2 eV either way. Silica's is 9.9 eV against a measured 8.9 (Afanas'ev and Stesmans, 2000), and MgO's barriers on GaN are 2.3 eV for holes and 0.1 for electrons, against a measured 1.2 and 2.8 (Supardan and colleagues, 2019)."], "quench_ps": 13.8, "partly_crystallised": false, "strongest_bragg_peak_of_the_cations": 0.335, "barriers_ev": {"electrons": 1.151, "holes": -0.419}, "r2scan_gap_at_one_k_point_ev": 1.574, "largest_force_left_ev_angstrom": 0.195, "structure_from_learned_potential": {"lattice_angstrom": [[9.567, 5.524, 0.0], [-9.567, 5.524, 0.0], [0.0, 0.0, 51.805]], "sites_fractional": [["Ga", 0.002, 0.5064, 0.5406], ["Ga", 0.1701, 0.8388, 0.5398], ["Ga", 0.0019, 0.0034, 0.5351], ["Ga", 0.1683, 0.3419, 0.5429], ["Ga", 0.3346, 0.6746, 0.5438], ["Ga", 0.3401, 0.1716, 0.5433], ["Ga", 0.4997, 0.5045, 0.5414], ["Ga", 0.6657, 0.8357, 0.5377], ["Ga", 0.5034, 0.0031, 0.5431], ["Ga", 0.6691, 0.3355, 0.5418], ["Ga", 0.8305, 0.6704, 0.5431], ["Ga", 0.835, 0.1689, 0.5419], ["N", 0.1688, 0.6717, 0.5286], ["N", 0.3386, 0.0061, 0.5292], ["N", 0.1708, 0.1733, 0.5312], ["N", 0.3332, 0.5062, 0.5299], ["N", 0.4977, 0.8366, 0.5288], ["N", 0.5031, 0.3393, 0.5296], ["N", 0.6671, 0.6684, 0.5281], ["N", 0.836, 0.004, 0.5279], ["N", 0.6686, 0.1679, 0.5295], ["N", 0.8337, 0.5055, 0.5298], ["N", 0.9995, 0.8346, 0.5293], ["N", 0.9999, 0.3355, 0.5298], ["Ga", 0.1677, 0.667, 0.4913], ["Ga", 0.3352, 0.0014, 0.4917], ["Ga", 0.17, 0.17, 0.4914], ["Ga", 0.3338, 0.5018, 0.492], ["Ga", 0.4978, 0.8335, 0.4914], ["Ga", 0.5009, 0.3345, 0.4918], ["Ga", 0.6667, 0.6658, 0.491], ["Ga", 0.8325, 0.0009, 0.4901], ["Ga", 0.6663, 0.1664, 0.4917], ["Ga", 0.833, 0.5005, 0.4918], ["Ga", 0.9994, 0.8311, 0.4908], ["Ga", 0.9999, 0.3334, 0.4917], ["N", 0.0, 0.5, 0.4791], ["N", 0.1667, 0.8333, 0.4791], ["N", 0.0, 0.0, 0.4791], ["N", 0.1667, 0.3333, 0.4791], ["N", 0.3333, 0.6667, 0.4791], ["N", 0.3333, 0.1667, 0.4791], ["N", 0.5, 0.5, 0.4791], ["N", 0.6667, 0.8333, 0.4791], ["N", 0.5, 0.0, 0.4791], ["N", 0.6667, 0.3333, 0.4791], ["N", 0.8333, 0.6667, 0.4791], ["N", 0.8333, 0.1667, 0.4791], ["Ga", 0.0, 0.5, 0.4413], ["Ga", 0.1667, 0.8333, 0.4413], ["Ga", 0.0, 0.0, 0.4413], ["Ga", 0.1667, 0.3333, 0.4413], ["Ga", 0.3333, 0.6667, 0.4413], ["Ga", 0.3333, 0.1667, 0.4413], ["Ga", 0.5, 0.5, 0.4413], ["Ga", 0.6667, 0.8333, 0.4413], ["Ga", 0.5, 0.0, 0.4413], ["Ga", 0.6667, 0.3333, 0.4413], ["Ga", 0.8333, 0.6667, 0.4413], ["Ga", 0.8333, 0.1667, 0.4413], ["N", 0.1667, 0.6667, 0.429], ["N", 0.3333, 1.0, 0.429], ["N", 0.1667, 0.1667, 0.429], ["N", 0.3333, 0.5, 0.429], ["N", 0.5, 0.8333, 0.429], ["N", 0.5, 0.3333, 0.429], ["N", 0.6667, 0.6667, 0.429], ["N", 0.8333, 1.0, 0.429], ["N", 0.6667, 0.1667, 0.429], ["N", 0.8333, 0.5, 0.429], ["N", 0.0, 0.8333, 0.429], ["N", 1.0, 0.3333, 0.429], ["Ga", 0.1667, 0.6667, 0.3912], ["Ga", 0.3333, 1.0, 0.3912], ["Ga", 0.1667, 0.1667, 0.3912], ["Ga", 0.3333, 0.5, 0.3912], ["Ga", 0.5, 0.8333, 0.3912], ["Ga", 0.5, 0.3333, 0.3912], ["Ga", 0.6667, 0.6667, 0.3912], ["Ga", 0.8333, 1.0, 0.3912], ["Ga", 0.6667, 0.1667, 0.3912], ["Ga", 0.8333, 0.5, 0.3912], ["Ga", 0.0, 0.8333, 0.3912], ["Ga", 1.0, 0.3333, 0.3912], ["N", 0.0, 0.5, 0.3788], ["N", 0.1667, 0.8333, 0.3788], ["N", 0.0, 0.0, 0.3788], ["N", 0.1667, 0.3333, 0.3788], ["N", 0.3333, 0.6667, 0.3788], ["N", 0.3333, 0.1667, 0.3788], ["N", 0.5, 0.5, 0.3788], ["N", 0.6667, 0.8333, 0.3788], ["N", 0.5, 0.0, 0.3788], ["N", 0.6667, 0.3333, 0.3788], ["N", 0.8333, 0.6667, 0.3788], ["N", 0.8333, 0.1667, 0.3788], ["Ga", 0.0, 0.5, 0.3411], ["Ga", 0.1667, 0.8333, 0.3411], ["Ga", 0.0, 0.0, 0.3411], ["Ga", 0.1667, 0.3333, 0.3411], ["Ga", 0.3333, 0.6667, 0.3411], ["Ga", 0.3333, 0.1667, 0.3411], ["Ga", 0.5, 0.5, 0.3411], ["Ga", 0.6667, 0.8333, 0.3411], ["Ga", 0.5, 0.0, 0.3411], ["Ga", 0.6667, 0.3333, 0.3411], ["Ga", 0.8333, 0.6667, 0.3411], ["Ga", 0.8333, 0.1667, 0.3411], ["N", 0.1667, 0.6667, 0.3287], ["N", 0.3333, 1.0, 0.3287], ["N", 0.1667, 0.1667, 0.3287], ["N", 0.3333, 0.5, 0.3287], ["N", 0.5, 0.8333, 0.3287], ["N", 0.5, 0.3333, 0.3287], ["N", 0.6667, 0.6667, 0.3287], ["N", 0.8333, 1.0, 0.3287], ["N", 0.6667, 0.1667, 0.3287], ["N", 0.8333, 0.5, 0.3287], ["N", 0.0, 0.8333, 0.3287], ["N", 1.0, 0.3333, 0.3287], ["H", 0.3333, 1.0, 0.309], ["H", 0.1667, 0.1667, 0.309], ["H", 0.3333, 0.5, 0.309], ["H", 0.5, 0.8333, 0.309], ["H", 0.6667, 0.6667, 0.309], ["H", 0.6667, 0.1667, 0.309], ["H", 0.8333, 0.5, 0.309], ["H", 0.0, 0.8333, 0.309], ["H", 1.0, 0.3333, 0.309], ["Ga", 0.0064, 0.5013, 0.0011], ["Ga", 0.1673, 0.831, 0.9996], ["Ga", 0.0036, 0.0059, 0.9995], ["Ga", 0.1768, 0.3354, 0.0003], ["Ga", 0.338, 0.6651, 0.9998], ["Ga", 0.3342, 0.1624, 0.001], ["Ga", 0.5047, 0.5022, 0.9997], ["Ga", 0.6685, 0.8302, 0.999], ["Ga", 0.5041, 0.0007, 0.9987], ["Ga", 0.6698, 0.3343, 0.0064], ["Ga", 0.8367, 0.6671, 0.998], ["Ga", 0.8376, 0.1659, 0.0062], ["N", 0.1717, 0.6669, 0.0127], ["N", 0.335, 0.9965, 0.0123], ["N", 0.1711, 0.1675, 0.0134], ["N", 0.3395, 0.5009, 0.0134], ["N", 0.5048, 0.8346, 0.0115], ["N", 0.5013, 0.3316, 0.0121], ["N", 0.6724, 0.6667, 0.0124], ["N", 0.833, 0.9975, 0.0125], ["N", 0.6717, 0.1683, 0.0133], ["N", 0.8378, 0.5013, 0.0126], ["N", 0.0009, 0.8358, 0.0112], ["N", 0.0058, 0.3333, 0.0118], ["Ga", 0.1687, 0.6679, 0.0502], ["Ga", 0.3331, 0.9989, 0.0499], ["Ga", 0.1669, 0.1666, 0.0505], ["Ga", 0.3345, 0.5007, 0.0504], ["Ga", 0.5007, 0.8331, 0.0495], ["Ga", 0.4981, 0.3335, 0.0508], ["Ga", 0.6676, 0.6667, 0.0498], ["Ga", 0.8331, 0.9972, 0.0508], ["Ga", 0.6656, 0.1651, 0.0517], ["Ga", 0.8354, 0.5026, 0.0508], ["Ga", 0.0002, 0.8338, 0.0494], ["Ga", 0.0027, 0.3349, 0.0508], ["N", 0.0, 0.5, 0.0625], ["N", 0.1667, 0.8333, 0.0625], ["N", 0.0, 0.0, 0.0625], ["N", 0.1667, 0.3333, 0.0625], ["N", 0.3333, 0.6667, 0.0625], ["N", 0.3333, 0.1667, 0.0625], ["N", 0.5, 0.5, 0.0625], ["N", 0.6667, 0.8333, 0.0625], ["N", 0.5, 0.0, 0.0625], ["N", 0.6667, 0.3333, 0.0625], ["N", 0.8333, 0.6667, 0.0625], ["N", 0.8333, 0.1667, 0.0625], ["Ga", 0.0, 0.5, 0.1003], ["Ga", 0.1667, 0.8333, 0.1003], ["Ga", 0.0, 0.0, 0.1003], ["Ga", 0.1667, 0.3333, 0.1003], ["Ga", 0.3333, 0.6667, 0.1003], ["Ga", 0.3333, 0.1667, 0.1003], ["Ga", 0.5, 0.5, 0.1003], ["Ga", 0.6667, 0.8333, 0.1003], ["Ga", 0.5, 0.0, 0.1003], ["Ga", 0.6667, 0.3333, 0.1003], ["Ga", 0.8333, 0.6667, 0.1003], ["Ga", 0.8333, 0.1667, 0.1003], ["N", 0.1667, 0.6667, 0.1126], ["N", 0.3333, 1.0, 0.1126], ["N", 0.1667, 0.1667, 0.1126], ["N", 0.3333, 0.5, 0.1126], ["N", 0.5, 0.8333, 0.1126], ["N", 0.5, 0.3333, 0.1126], ["N", 0.6667, 0.6667, 0.1126], ["N", 0.8333, 1.0, 0.1126], ["N", 0.6667, 0.1667, 0.1126], ["N", 0.8333, 0.5, 0.1126], ["N", 0.0, 0.8333, 0.1126], ["N", 1.0, 0.3333, 0.1126], ["Ga", 0.1667, 0.6667, 0.1504], ["Ga", 0.3333, 1.0, 0.1504], ["Ga", 0.1667, 0.1667, 0.1504], ["Ga", 0.3333, 0.5, 0.1504], ["Ga", 0.5, 0.8333, 0.1504], ["Ga", 0.5, 0.3333, 0.1504], ["Ga", 0.6667, 0.6667, 0.1504], ["Ga", 0.8333, 1.0, 0.1504], ["Ga", 0.6667, 0.1667, 0.1504], ["Ga", 0.8333, 0.5, 0.1504], ["Ga", 0.0, 0.8333, 0.1504], ["Ga", 1.0, 0.3333, 0.1504], ["N", 0.0, 0.5, 0.1628], ["N", 0.1667, 0.8333, 0.1628], ["N", 0.0, 0.0, 0.1628], ["N", 0.1667, 0.3333, 0.1628], ["N", 0.3333, 0.6667, 0.1628], ["N", 0.3333, 0.1667, 0.1628], ["N", 0.5, 0.5, 0.1628], ["N", 0.6667, 0.8333, 0.1628], ["N", 0.5, 0.0, 0.1628], ["N", 0.6667, 0.3333, 0.1628], ["N", 0.8333, 0.6667, 0.1628], ["N", 0.8333, 0.1667, 0.1628], ["Ga", 0.0, 0.5, 0.2005], ["Ga", 0.1667, 0.8333, 0.2005], ["Ga", 0.0, 0.0, 0.2005], ["Ga", 0.1667, 0.3333, 0.2005], ["Ga", 0.3333, 0.6667, 0.2005], ["Ga", 0.3333, 0.1667, 0.2005], ["Ga", 0.5, 0.5, 0.2005], ["Ga", 0.6667, 0.8333, 0.2005], ["Ga", 0.5, 0.0, 0.2005], ["Ga", 0.6667, 0.3333, 0.2005], ["Ga", 0.8333, 0.6667, 0.2005], ["Ga", 0.8333, 0.1667, 0.2005], ["N", 0.1667, 0.6667, 0.2129], ["N", 0.3333, 1.0, 0.2129], ["N", 0.1667, 0.1667, 0.2129], ["N", 0.3333, 0.5, 0.2129], ["N", 0.5, 0.8333, 0.2129], ["N", 0.5, 0.3333, 0.2129], ["N", 0.6667, 0.6667, 0.2129], ["N", 0.8333, 1.0, 0.2129], ["N", 0.6667, 0.1667, 0.2129], ["N", 0.8333, 0.5, 0.2129], ["N", 0.0, 0.8333, 0.2129], ["N", 1.0, 0.3333, 0.2129], ["H", 0.3333, 1.0, 0.2326], ["H", 0.1667, 0.1667, 0.2326], ["H", 0.3333, 0.5, 0.2326], ["H", 0.5, 0.8333, 0.2326], ["H", 0.6667, 0.6667, 0.2326], ["H", 0.6667, 0.1667, 0.2326], ["H", 0.8333, 0.5, 0.2326], ["H", 0.0, 0.8333, 0.2326], ["H", 1.0, 0.3333, 0.2326], ["O", 0.5246, 0.5141, 0.9646], ["Pr", 0.9511, 0.7642, 0.6837], ["Pr", 0.2852, 0.0696, 0.7963], ["O", 0.9018, 0.5057, 0.9173], ["Nb", 0.6568, 0.689, 0.5932], ["O", 0.5056, 0.5423, 0.5768], ["O", 0.8507, 0.8869, 0.6638], ["O", 0.5025, 0.4389, 0.8705], ["O", 0.5695, 0.0327, 0.677], ["O", 0.6589, 0.6046, 0.6287], ["O", 0.831, 0.1288, 0.5769], ["Nb", 0.6769, 0.7625, 0.6521], ["O", 0.5245, 0.743, 0.6727], ["O", 0.7897, 0.7341, 0.9138], ["Pr", 0.1639, 0.5787, 0.7154], ["Nb", 0.2867, 0.7021, 0.8966], ["Nb", 0.0264, 0.0528, 0.8421], ["N", 0.3866, 0.1874, 0.5785], ["O", 0.6715, 0.3284, 0.6735], ["Pr", 0.2868, 0.4025, 0.8769], ["O", 0.3834, 0.7762, 0.8146], ["O", 0.3481, 0.6413, 0.9651], ["O", 0.528, 0.0418, 0.9655], ["O", 0.0086, 0.5119, 0.9657], ["N", 0.9078, 0.9196, 0.8635], ["Nb", 0.1646, 0.5145, 0.5972], ["O", 0.0822, 0.5088, 0.8691], ["O", 0.7494, 0.6592, 0.8254], ["O", 0.1365, 0.0124, 0.924], ["O", 0.9102, 0.6564, 0.8709], ["N", 0.8647, 0.0851, 0.757], ["Pr", 0.5021, 0.2262, 0.8654], ["O", 0.0146, 0.5229, 0.576], ["Nb", 0.1076, 0.5741, 0.6518], ["O", 0.0896, 0.609, 0.8166], ["N", 0.3094, 0.6943, 0.5804], ["O", 0.1979, 0.9531, 0.6904], ["O", 0.8346, 0.2377, 0.715], ["O", 0.1717, 0.3765, 0.5784], ["O", 0.1439, 0.7451, 0.9149], ["Nb", 0.9978, 0.6413, 0.9452], ["O", 0.433, 0.8383, 0.913], ["Pr", 0.8468, 0.5102, 0.6055], ["Nb", 0.4071, 0.8053, 0.7785], ["Nb", 0.6124, 0.4392, 0.6572], ["N", 0.6688, 0.9159, 0.7162], ["N", 0.0034, 0.3579, 0.7846], ["O", 0.3725, 0.6487, 0.8683], ["Pr", 0.811, 0.2287, 0.6715], ["O", 0.5175, 0.6012, 0.9215], ["N", 0.8409, 0.6484, 0.9611], ["O", 0.9665, 0.1911, 0.837], ["Pr", 0.3591, 0.9751, 0.9365], ["O", 0.4294, 0.1466, 0.8262], ["O", 0.036, 0.4339, 0.6774], ["Nb", 0.3429, 0.5091, 0.9413], ["N", 0.5153, 0.0026, 0.5814], ["N", 0.9656, 0.6749, 0.7792], ["O", 0.1817, 0.8708, 0.5752], ["O", 0.686, 0.3205, 0.5773], ["Nb", 0.9473, 0.2797, 0.7439], ["O", 0.8661, 0.83, 0.7258], ["Nb", 0.5172, 0.1842, 0.5977], ["Nb", 0.2406, 0.6442, 0.8387], ["N", 0.8094, 0.6828, 0.5795], ["N", 0.2412, 0.6486, 0.7649], ["O", 0.6986, 0.6121, 0.6761], ["O", 0.1183, 0.3497, 0.7302], ["O", 0.432, 0.3363, 0.6655], ["N", 0.2401, 0.5321, 0.9147], ["O", 0.2444, 0.5447, 0.631], ["Nb", 0.6841, 0.0103, 0.5985], ["O", 0.6637, 0.8428, 0.573], ["O", 0.0154, 0.0727, 0.9664], ["O", 0.064, 0.9188, 0.8205], ["N", 0.2333, 0.4666, 0.8305], ["O", 0.9925, 0.4342, 0.6215], ["O", 0.2255, 0.7061, 0.6756], ["Nb", 0.6872, 0.6772, 0.9436], ["O", 0.2355, 0.7779, 0.8637], ["O", 0.9705, 0.4771, 0.7449], ["O", 0.1876, 0.1413, 0.8622], ["O", 0.7059, 0.1268, 0.6253], ["Nb", 0.761, 0.9055, 0.7494], ["N", 0.8605, 0.8414, 0.777], ["Pr", 0.7006, 0.6735, 0.8709], ["O", 0.395, 0.9595, 0.7715], ["Nb", 0.1791, 0.1593, 0.9455], ["O", 0.5794, 0.8242, 0.7683], ["O", 0.4257, 0.1131, 0.7156], ["O", 0.9453, 0.6058, 0.6521], ["Nb", 0.0945, 0.3144, 0.8118], ["O", 0.2762, 0.3111, 0.9214], ["Nb", 0.0571, 0.5543, 0.7788], ["Pr", 0.1258, 0.9055, 0.8835], ["O", 0.1506, 0.8053, 0.9642], ["O", 0.3638, 0.0571, 0.8941], ["Nb", 0.987, 0.8093, 0.7501], ["O", 0.7584, 0.3498, 0.8698], ["N", 0.1643, 0.9729, 0.7509], ["O", 0.6998, 0.8215, 0.9639], ["O", 0.3167, 0.1482, 0.9651], ["Nb", 0.2737, 0.9515, 0.7232], ["Nb", 0.5213, 0.874, 0.6968], ["Nb", 0.8996, 0.7592, 0.8047], ["O", 0.3636, 0.8294, 0.7207], ["Nb", 0.2973, 0.8513, 0.5977], ["O", 0.3837, 0.02, 0.6228], ["Nb", 0.9171, 0.5001, 0.8808], ["Pr", 0.4072, 0.1065, 0.6668], ["N", 0.6688, 0.8472, 0.6208], ["O", 0.6003, 0.3389, 0.6247], ["O", 0.0598, 0.7353, 0.7227], ["O", 0.1678, 0.7275, 0.6207], ["O", 0.1609, 0.1953, 0.8036], ["O", 0.213, 0.3487, 0.9656]]}, "structure_after_r2scan": {"lattice_angstrom": [[9.567, 5.524, 0.0], [-9.567, 5.524, 0.0], [0.0, 0.0, 51.805]], "sites_fractional": [["Ga", 0.0006, 0.5054, 0.5416], ["Ga", 0.1689, 0.8373, 0.5407], ["Ga", 0.0006, 0.0027, 0.5359], ["Ga", 0.1669, 0.3419, 0.5432], ["Ga", 0.3335, 0.6731, 0.5444], ["Ga", 0.3392, 0.1705, 0.5435], ["Ga", 0.4985, 0.5035, 0.541], ["Ga", 0.6645, 0.8348, 0.5375], ["Ga", 0.5015, 0.0008, 0.5436], ["Ga", 0.6681, 0.3338, 0.5422], ["Ga", 0.8295, 0.6691, 0.5434], ["Ga", 0.8333, 0.1675, 0.5425], ["N", 0.1674, 0.6706, 0.529], ["N", 0.3369, 0.0043, 0.5294], ["N", 0.1698, 0.1728, 0.5312], ["N", 0.3317, 0.5053, 0.5297], ["N", 0.4961, 0.8352, 0.5288], ["N", 0.5026, 0.3381, 0.5296], ["N", 0.6667, 0.668, 0.5279], ["N", 0.8354, 0.0037, 0.5279], ["N", 0.6672, 0.1661, 0.5296], ["N", 0.8327, 0.5041, 0.5299], ["N", 0.9992, 0.8343, 0.5294], ["N", 0.9981, 0.3347, 0.5299], ["Ga", 0.1675, 0.6669, 0.4918], ["Ga", 0.335, 0.001, 0.492], ["Ga", 0.1697, 0.17, 0.4918], ["Ga", 0.3333, 0.5018, 0.4922], ["Ga", 0.4972, 0.8333, 0.4916], ["Ga", 0.501, 0.3343, 0.492], ["Ga", 0.6668, 0.6658, 0.491], ["Ga", 0.8327, 0.0011, 0.4904], ["Ga", 0.6661, 0.166, 0.4921], ["Ga", 0.833, 0.5004, 0.4921], ["Ga", 0.9995, 0.8312, 0.4912], ["Ga", 0.9995, 0.3335, 0.4921], ["N", 0.0, 0.5, 0.4791], ["N", 0.1667, 0.8333, 0.4791], ["N", 0.0, 0.0, 0.4791], ["N", 0.1667, 0.3333, 0.4791], ["N", 0.3333, 0.6667, 0.4791], ["N", 0.3333, 0.1667, 0.4791], ["N", 0.5, 0.5, 0.4791], ["N", 0.6667, 0.8333, 0.4791], ["N", 0.5, 0.0, 0.4791], ["N", 0.6667, 0.3333, 0.4791], ["N", 0.8333, 0.6667, 0.4791], ["N", 0.8333, 0.1667, 0.4791], ["Ga", 0.0, 0.5, 0.4413], ["Ga", 0.1667, 0.8333, 0.4413], ["Ga", 0.0, 0.0, 0.4413], ["Ga", 0.1667, 0.3333, 0.4413], ["Ga", 0.3333, 0.6667, 0.4413], ["Ga", 0.3333, 0.1667, 0.4413], ["Ga", 0.5, 0.5, 0.4413], ["Ga", 0.6667, 0.8333, 0.4413], ["Ga", 0.5, 0.0, 0.4413], ["Ga", 0.6667, 0.3333, 0.4413], ["Ga", 0.8333, 0.6667, 0.4413], ["Ga", 0.8333, 0.1667, 0.4413], ["N", 0.1667, 0.6667, 0.429], ["N", 0.3333, 1.0, 0.429], ["N", 0.1667, 0.1667, 0.429], ["N", 0.3333, 0.5, 0.429], ["N", 0.5, 0.8333, 0.429], ["N", 0.5, 0.3333, 0.429], ["N", 0.6667, 0.6667, 0.429], ["N", 0.8333, 1.0, 0.429], ["N", 0.6667, 0.1667, 0.429], ["N", 0.8333, 0.5, 0.429], ["N", 0.0, 0.8333, 0.429], ["N", 1.0, 0.3333, 0.429], ["Ga", 0.1667, 0.6667, 0.3912], ["Ga", 0.3333, 1.0, 0.3912], ["Ga", 0.1667, 0.1667, 0.3912], ["Ga", 0.3333, 0.5, 0.3912], ["Ga", 0.5, 0.8333, 0.3912], ["Ga", 0.5, 0.3333, 0.3912], ["Ga", 0.6667, 0.6667, 0.3912], ["Ga", 0.8333, 1.0, 0.3912], ["Ga", 0.6667, 0.1667, 0.3912], ["Ga", 0.8333, 0.5, 0.3912], ["Ga", 0.0, 0.8333, 0.3912], ["Ga", 1.0, 0.3333, 0.3912], ["N", 0.0, 0.5, 0.3788], ["N", 0.1667, 0.8333, 0.3788], ["N", 0.0, 0.0, 0.3788], ["N", 0.1667, 0.3333, 0.3788], ["N", 0.3333, 0.6667, 0.3788], ["N", 0.3333, 0.1667, 0.3788], ["N", 0.5, 0.5, 0.3788], ["N", 0.6667, 0.8333, 0.3788], ["N", 0.5, 0.0, 0.3788], ["N", 0.6667, 0.3333, 0.3788], ["N", 0.8333, 0.6667, 0.3788], ["N", 0.8333, 0.1667, 0.3788], ["Ga", 0.0, 0.5, 0.3411], ["Ga", 0.1667, 0.8333, 0.3411], ["Ga", 0.0, 0.0, 0.3411], ["Ga", 0.1667, 0.3333, 0.3411], ["Ga", 0.3333, 0.6667, 0.3411], ["Ga", 0.3333, 0.1667, 0.3411], ["Ga", 0.5, 0.5, 0.3411], ["Ga", 0.6667, 0.8333, 0.3411], ["Ga", 0.5, 0.0, 0.3411], ["Ga", 0.6667, 0.3333, 0.3411], ["Ga", 0.8333, 0.6667, 0.3411], ["Ga", 0.8333, 0.1667, 0.3411], ["N", 0.1667, 0.6667, 0.3287], ["N", 0.3333, 1.0, 0.3287], ["N", 0.1667, 0.1667, 0.3287], ["N", 0.3333, 0.5, 0.3287], ["N", 0.5, 0.8333, 0.3287], ["N", 0.5, 0.3333, 0.3287], ["N", 0.6667, 0.6667, 0.3287], ["N", 0.8333, 1.0, 0.3287], ["N", 0.6667, 0.1667, 0.3287], ["N", 0.8333, 0.5, 0.3287], ["N", 0.0, 0.8333, 0.3287], ["N", 1.0, 0.3333, 0.3287], ["H", 0.3333, 1.0, 0.309], ["H", 0.1667, 0.1667, 0.309], ["H", 0.3333, 0.5, 0.309], ["H", 0.5, 0.8333, 0.309], ["H", 0.6667, 0.6667, 0.309], ["H", 0.6667, 0.1667, 0.309], ["H", 0.8333, 0.5, 0.309], ["H", 0.0, 0.8333, 0.309], ["H", 1.0, 0.3333, 0.309], ["Ga", 0.0033, 0.4994, 0.0009], ["Ga", 0.1633, 0.8276, 0.9991], ["Ga", 0.9999, 0.0039, 0.9996], ["Ga", 0.174, 0.333, 0.9999], ["Ga", 0.3346, 0.6619, 0.9989], ["Ga", 0.3302, 0.1586, 0.9998], ["Ga", 0.5016, 0.4996, 0.999], ["Ga", 0.665, 0.828, 0.9986], ["Ga", 0.4976, 0.9965, 0.9971], ["Ga", 0.6678, 0.3325, 0.0052], ["Ga", 0.8325, 0.6649, 0.9982], ["Ga", 0.8362, 0.1637, 0.005], ["N", 0.1694, 0.6644, 0.0125], ["N", 0.3308, 0.9939, 0.0121], ["N", 0.1691, 0.1657, 0.0133], ["N", 0.3373, 0.4988, 0.0131], ["N", 0.5011, 0.8323, 0.011], ["N", 0.4984, 0.3285, 0.0116], ["N", 0.6683, 0.6644, 0.0124], ["N", 0.8293, 0.9949, 0.0127], ["N", 0.6686, 0.1651, 0.0121], ["N", 0.835, 0.4991, 0.0128], ["N", 0.998, 0.834, 0.0113], ["N", 0.0035, 0.3314, 0.012], ["Ga", 0.1685, 0.6677, 0.0499], ["Ga", 0.3325, 0.9987, 0.0495], ["Ga", 0.1671, 0.1666, 0.0501], ["Ga", 0.3343, 0.5006, 0.05], ["Ga", 0.5, 0.8329, 0.0489], ["Ga", 0.4975, 0.333, 0.0502], ["Ga", 0.667, 0.6665, 0.0496], ["Ga", 0.8325, 0.9971, 0.0505], ["Ga", 0.6652, 0.1647, 0.0508], ["Ga", 0.8348, 0.502, 0.0506], ["Ga", 1.0, 0.8336, 0.0492], ["Ga", 0.0023, 0.3345, 0.0504], ["N", 0.0, 0.5, 0.0625], ["N", 0.1667, 0.8333, 0.0625], ["N", 0.0, 0.0, 0.0625], ["N", 0.1667, 0.3333, 0.0625], ["N", 0.3333, 0.6667, 0.0625], ["N", 0.3333, 0.1667, 0.0625], ["N", 0.5, 0.5, 0.0625], ["N", 0.6667, 0.8333, 0.0625], ["N", 0.5, 0.0, 0.0625], ["N", 0.6667, 0.3333, 0.0625], ["N", 0.8333, 0.6667, 0.0625], ["N", 0.8333, 0.1667, 0.0625], ["Ga", 0.0, 0.5, 0.1003], ["Ga", 0.1667, 0.8333, 0.1003], ["Ga", 0.0, 0.0, 0.1003], ["Ga", 0.1667, 0.3333, 0.1003], ["Ga", 0.3333, 0.6667, 0.1003], ["Ga", 0.3333, 0.1667, 0.1003], ["Ga", 0.5, 0.5, 0.1003], ["Ga", 0.6667, 0.8333, 0.1003], ["Ga", 0.5, 0.0, 0.1003], ["Ga", 0.6667, 0.3333, 0.1003], ["Ga", 0.8333, 0.6667, 0.1003], ["Ga", 0.8333, 0.1667, 0.1003], ["N", 0.1667, 0.6667, 0.1126], ["N", 0.3333, 1.0, 0.1126], ["N", 0.1667, 0.1667, 0.1126], ["N", 0.3333, 0.5, 0.1126], ["N", 0.5, 0.8333, 0.1126], ["N", 0.5, 0.3333, 0.1126], ["N", 0.6667, 0.6667, 0.1126], ["N", 0.8333, 1.0, 0.1126], ["N", 0.6667, 0.1667, 0.1126], ["N", 0.8333, 0.5, 0.1126], ["N", 0.0, 0.8333, 0.1126], ["N", 1.0, 0.3333, 0.1126], ["Ga", 0.1667, 0.6667, 0.1504], ["Ga", 0.3333, 1.0, 0.1504], ["Ga", 0.1667, 0.1667, 0.1504], ["Ga", 0.3333, 0.5, 0.1504], ["Ga", 0.5, 0.8333, 0.1504], ["Ga", 0.5, 0.3333, 0.1504], ["Ga", 0.6667, 0.6667, 0.1504], ["Ga", 0.8333, 1.0, 0.1504], ["Ga", 0.6667, 0.1667, 0.1504], ["Ga", 0.8333, 0.5, 0.1504], ["Ga", 0.0, 0.8333, 0.1504], ["Ga", 1.0, 0.3333, 0.1504], ["N", 0.0, 0.5, 0.1628], ["N", 0.1667, 0.8333, 0.1628], ["N", 0.0, 0.0, 0.1628], ["N", 0.1667, 0.3333, 0.1628], ["N", 0.3333, 0.6667, 0.1628], ["N", 0.3333, 0.1667, 0.1628], ["N", 0.5, 0.5, 0.1628], ["N", 0.6667, 0.8333, 0.1628], ["N", 0.5, 0.0, 0.1628], ["N", 0.6667, 0.3333, 0.1628], ["N", 0.8333, 0.6667, 0.1628], ["N", 0.8333, 0.1667, 0.1628], ["Ga", 0.0, 0.5, 0.2005], ["Ga", 0.1667, 0.8333, 0.2005], ["Ga", 0.0, 0.0, 0.2005], ["Ga", 0.1667, 0.3333, 0.2005], ["Ga", 0.3333, 0.6667, 0.2005], ["Ga", 0.3333, 0.1667, 0.2005], ["Ga", 0.5, 0.5, 0.2005], ["Ga", 0.6667, 0.8333, 0.2005], ["Ga", 0.5, 0.0, 0.2005], ["Ga", 0.6667, 0.3333, 0.2005], ["Ga", 0.8333, 0.6667, 0.2005], ["Ga", 0.8333, 0.1667, 0.2005], ["N", 0.1667, 0.6667, 0.2129], ["N", 0.3333, 1.0, 0.2129], ["N", 0.1667, 0.1667, 0.2129], ["N", 0.3333, 0.5, 0.2129], ["N", 0.5, 0.8333, 0.2129], ["N", 0.5, 0.3333, 0.2129], ["N", 0.6667, 0.6667, 0.2129], ["N", 0.8333, 1.0, 0.2129], ["N", 0.6667, 0.1667, 0.2129], ["N", 0.8333, 0.5, 0.2129], ["N", 0.0, 0.8333, 0.2129], ["N", 1.0, 0.3333, 0.2129], ["H", 0.3333, 1.0, 0.2326], ["H", 0.1667, 0.1667, 0.2326], ["H", 0.3333, 0.5, 0.2326], ["H", 0.5, 0.8333, 0.2326], ["H", 0.6667, 0.6667, 0.2326], ["H", 0.6667, 0.1667, 0.2326], ["H", 0.8333, 0.5, 0.2326], ["H", 0.0, 0.8333, 0.2326], ["H", 1.0, 0.3333, 0.2326], ["O", 0.5183, 0.5061, 0.964], ["Pr", 0.9073, 0.7389, 0.6849], ["Pr", 0.2186, 0.037, 0.7956], ["O", 0.8696, 0.4849, 0.9194], ["Nb", 0.6539, 0.6869, 0.5925], ["O", 0.5027, 0.5403, 0.5759], ["O", 0.8184, 0.8716, 0.6664], ["O", 0.4485, 0.4072, 0.8699], ["O", 0.5097, 0.9972, 0.6772], ["O", 0.6418, 0.5962, 0.6271], ["O", 0.8281, 0.1259, 0.5772], ["Nb", 0.6526, 0.7487, 0.6515], ["O", 0.4905, 0.7253, 0.6669], ["O", 0.7749, 0.7185, 0.9138], ["Pr", 0.106, 0.5456, 0.7179], ["Nb", 0.2503, 0.6809, 0.895], ["Nb", 0.9655, 0.0175, 0.8426], ["N", 0.3831, 0.1832, 0.5784], ["O", 0.6168, 0.2994, 0.6733], ["Pr", 0.2331, 0.3729, 0.876], ["O", 0.3159, 0.7361, 0.8143], ["O", 0.3388, 0.6333, 0.9644], ["O", 0.5028, 0.0286, 0.9638], ["O", 0.9957, 0.5006, 0.9658], ["N", 0.8459, 0.8788, 0.8627], ["Nb", 0.1614, 0.5142, 0.5981], ["O", 0.0308, 0.4698, 0.8711], ["O", 0.695, 0.6176, 0.8268], ["O", 0.1087, 0.997, 0.9248], ["O", 0.8644, 0.6217, 0.872], ["N", 0.799, 0.0398, 0.7538], ["Pr", 0.4533, 0.1994, 0.864], ["O", 0.0084, 0.5215, 0.5767], ["Nb", 0.0845, 0.5499, 0.6528], ["O", 0.017, 0.5583, 0.8178], ["N", 0.3085, 0.6917, 0.5807], ["O", 0.1517, 0.9159, 0.6895], ["O", 0.7663, 0.2059, 0.7164], ["O", 0.1676, 0.3774, 0.5782], ["O", 0.1114, 0.7291, 0.9153], ["Nb", 0.9781, 0.6268, 0.9452], ["O", 0.3989, 0.8212, 0.9101], ["Pr", 0.8373, 0.5079, 0.6062], ["Nb", 0.3413, 0.7671, 0.7783], ["Nb", 0.5719, 0.4168, 0.6549], ["N", 0.5863, 0.8518, 0.7152], ["N", 0.9327, 0.3142, 0.7845], ["O", 0.3219, 0.6187, 0.8667], ["Pr", 0.7531, 0.1957, 0.6734], ["O", 0.5033, 0.5922, 0.9205], ["N", 0.8278, 0.6424, 0.9618], ["O", 0.8974, 0.149, 0.8369], ["Pr", 0.326, 0.9553, 0.9345], ["O", 0.3722, 0.1185, 0.8252], ["O", 0.983, 0.4095, 0.6774], ["Nb", 0.3262, 0.5003, 0.9397], ["N", 0.5103, 0.9982, 0.5815], ["N", 0.9133, 0.6456, 0.7797], ["O", 0.1783, 0.8652, 0.5761], ["O", 0.6816, 0.3153, 0.5773], ["Nb", 0.8827, 0.2399, 0.7445], ["O", 0.8023, 0.785, 0.7257], ["Nb", 0.5105, 0.1789, 0.5982], ["Nb", 0.1745, 0.6028, 0.8382], ["N", 0.8086, 0.6806, 0.5795], ["N", 0.176, 0.6051, 0.7652], ["O", 0.6603, 0.5878, 0.6744], ["O", 0.053, 0.3132, 0.7301], ["O", 0.3869, 0.3106, 0.6593], ["N", 0.2116, 0.5171, 0.9152], ["O", 0.2275, 0.5211, 0.6317], ["Nb", 0.6805, 0.0063, 0.5989], ["O", 0.6609, 0.8412, 0.5725], ["O", 0.0018, 0.073, 0.9673], ["O", 0.0085, 0.888, 0.8202], ["N", 0.1693, 0.4257, 0.8311], ["O", 0.983, 0.4314, 0.622], ["O", 0.2242, 0.661, 0.6778], ["Nb", 0.674, 0.6697, 0.9436], ["O", 0.1743, 0.7389, 0.8638], ["O", 0.9053, 0.4409, 0.7456], ["O", 0.1246, 0.1092, 0.8637], ["O", 0.6935, 0.1194, 0.6258], ["Nb", 0.6904, 0.8575, 0.7478], ["N", 0.7943, 0.7996, 0.7771], ["Pr", 0.6541, 0.6357, 0.8722], ["O", 0.3212, 0.9175, 0.7709], ["Nb", 0.1619, 0.15, 0.9452], ["O", 0.5123, 0.7862, 0.7679], ["O", 0.3669, 0.0876, 0.7165], ["O", 0.9447, 0.6112, 0.652], ["Nb", 0.0256, 0.2751, 0.8122], ["O", 0.253, 0.2982, 0.9207], ["Nb", 0.9911, 0.514, 0.779], ["Pr", 0.0735, 0.8767, 0.884], ["O", 0.1372, 0.794, 0.9642], ["O", 0.316, 0.0271, 0.8922], ["Nb", 0.9272, 0.7741, 0.7503], ["O", 0.7021, 0.3174, 0.8732], ["N", 0.1006, 0.9403, 0.7502], ["O", 0.6885, 0.8169, 0.9635], ["O", 0.3002, 0.1359, 0.9643], ["Nb", 0.2203, 0.9205, 0.7243], ["Nb", 0.4475, 0.824, 0.6936], ["Nb", 0.84, 0.7242, 0.8053], ["O", 0.3022, 0.7971, 0.7209], ["Nb", 0.2948, 0.8474, 0.5989], ["O", 0.3759, 0.0194, 0.623], ["Nb", 0.868, 0.4654, 0.8828], ["Pr", 0.3597, 0.0865, 0.6693], ["N", 0.6663, 0.8443, 0.6197], ["O", 0.6026, 0.3416, 0.6233], ["O", 0.0044, 0.7007, 0.7231], ["O", 0.1738, 0.718, 0.6221], ["O", 0.0937, 0.1591, 0.8033], ["O", 0.2056, 0.3425, 0.9654]]}, "definitions": "The barrier for holes is the channel's valence edge less the insulator's, and that for electrons is the insulator's conduction edge less the channel's. By our own rule, the glass's valence edge passes over one filled level for every 20 anions, which in oxides usually puts it 0.2 to 0.7 eV under the highest, and with nitrogen can put it further. Its conduction edge passes over up to as many empty levels that are spread over fewer than ten atoms.", "run_times": ["r²SCAN and HSE06 on the channel's crystal in our DFT code (4 atoms): 11 s on 16 vCPUs (Intel Xeon).", "melt, quench and vibrations of the glass with PET-MAD, 6 runs (99 atoms): 1,165 to 1,308 s each on 4 vCPUs (Intel Xeon).", "r²SCAN relaxation of the glass in our DFT code, 6 runs (99 atoms): 450 to 1,407 s each on 16 vCPUs (Intel Xeon).", "levels of the glass in our DFT code, once with HSE06 and twice with dielectric-dependent PBE0, 6 runs (99 atoms): 396 to 777 s each on 16 vCPUs (Intel Xeon).", "melt and quench of the insulator on the channel with PET-MAD, 10 runs (284 atoms): 642 to 2,291 s each on 16 vCPUs (AMD EPYC, Intel Xeon).", "r²SCAN relaxation of the stack in our DFT code, 10 runs (374 atoms): 693 to 1,370 s each on 16 vCPUs (Intel Xeon)."]}